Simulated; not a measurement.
{"formula": "NbS2BrCl", "space_group": "P-1", "property": "band gap under pressure", "method": {"name": "r²SCAN+rVV10, from cells of slightly less and more volume with the shape and atoms relaxed, at 0 K", "program": "dft", "known_error": "In our tests of r²SCAN on nine mostly stiff crystals without moments, the gap's dE/d ln V was on average 1.0 eV from the measured one and its dE/dP 7 meV per GPa, though a soft crystal's error per GPa can be many times that."}, "notes": ["Its molecules, chains or layers are only weakly bound to one another, so the modulus, and any slope per GPa, is rough.", "The remaining notes are on the crystal's structure and ground state.", "The gap in r²SCAN+rVV10 is typically 20 to 30% too narrow, by our tests."], "caution": "Some of these results are doubtful; see the notes after them.", "structure": {"cell": {"a": 6.403, "b": 6.444, "c": 7.22, "alpha": 64.83, "beta": 87.6, "gamma": 61.17}, "sites": [["Nb", "2i", 0.2454, 0.1228, -0.0007], ["S", "2i", 0.4245, 0.1594, 0.6818], ["S", "2i", 0.4685, 0.7967, 0.8636], ["Br", "2i", 0.0337, 0.663, 0.7564], ["Cl", "2i", 0.1413, 0.7639, 0.2222]], "relaxed_in": "r²SCAN+rVV10", "starting_structure": "a calculated one, made by putting other elements into a structure from the Materials Project or the Crystallography Open Database and relaxing it with the learned potential PET-OMat"}, "values": {"gap_slope_with_pressure_meV_per_GPa": -44.3, "gap_slope_with_log_volume_eV": 1.04, "least_direct_gap_slope_with_log_volume_eV": 0.98, "hydrostatic_bulk_modulus_GPa": 23.5}, "ground_state": {"method": "r²SCAN+rVV10", "program": "dft", "energy_above_hull_meV_per_atom": 1, "band_gap_eV": 1.69, "magnetic_order": "none"}, "notes_on_the_results": {"notes": ["With 2% less and more volume (steps of 0.02 in ln V), and the shape and atoms relaxed, the pressure changes by +0.52 and −0.42 GPa, which is a bulk modulus of 23.5 GPa. Each 1% of volume changes a by 0.12%, b by 0.20% and c by 0.60%, and the angles too.", "The r²SCAN+rVV10 gap changes by −23 meV when squeezed and by +19 meV when stretched, so dE/d ln V is 1.04 eV and dE/dP is −44.3 meV per GPa.", "The least direct gap changes by −21 meV when squeezed and by +18 meV when stretched, so its dE/d ln V is 0.98 eV and its dE/dP is −41.8 meV per GPa.", "A slope of under 1 eV in the volume is within the method's error, so even its sign is unsure."]}, "run_times": {"this_property": ["r²SCAN+rVV10 relaxation in a fixed cell, 11 runs (10 atoms, 180 k-points): from 10 s (1 step) to 38 s (5 steps) on 16 vCPUs, summing to 4.2 min.", "r²SCAN+rVV10 single point with band energies, 3 runs (10 atoms, 48 k-points): from 8 s (bands at 71 k-points) to 11 s (bands at 99 k-points) on 16 vCPUs (Intel Xeon), summing to 28 s.", "Together these used 74 vCPU-minutes."]}}